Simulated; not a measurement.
{"formula": "Cr4GaC2As", "space_group": "P-6m2", "property": "orbital make-up of the electronic states", "method": {"name": "r²SCAN, with Löwdin's projections of the states", "program": "our DFT code", "known_error": "In our tests on 61 crystals, our DFT code and VASP agreed within 0.05 eV on a centre and 1 point on a share nine times in ten, but another choice of orbitals often changes a share by 10 to 60% of itself, and typically moves a centre by 0.1 eV, or by 0.3 for an early metal's d and 0.7 for a metal's p."}, "notes": ["Our DFT code projects the states on free atoms' orbitals, made orthogonal by Löwdin's method, and our own script averages over energy, so counts and shares are approximate.", "A shell's centre is the mean energy of the middle 80% of its filled states, over all its element's atoms, and its marks are the means around their 10% and 90% points. Its count includes its share of the bonds, so a formally empty shell has one too.", "Energies are from the Fermi level, and states are counted down to −17 eV. A shell may have gaps between its marks, so its centre is a mean and needn't be a level. Weight in a distant band can pull a mark far out, and the centre too.", "Densities of states are of both spins, and are converged to about 5%, except beside narrow peaks and in dips. Those at the Fermi level are averaged over about 0.1 eV, so beside a steep edge they take in its tail.", "The rest of the states lies in shells that aren't named, such as most elements' outer s, or in no orbital, as between the atoms. Most metals' empty p shells aren't projected on, so their neighbours' counts and shares take in part of that weight.", "The remaining notes are on the crystal's structure and ground state.", "r²SCAN puts the magnetic metals Cr, Fe and Co too low in energy beside many of their compounds, so one that has been made can seem unstable, most of all where that element is among its competing phases.", "r²SCAN can give a metal moments that are too large, or that the real one lacks, and can choose the wrong order."], "structure": {"cell": {"a": 3.055, "c": 11.832}, "sites": [["Cr", "2g", 0, 0, 0.3455], ["Cr", "2h", "1/3", "2/3", 0.1742], ["Ga", "1a", 0, 0, 0], ["C", "2i", "2/3", "1/3", 0.2581], ["As", "1d", "1/3", "2/3", 0.5]], "relaxed_in": "r²SCAN", "starting_structure": "a calculated one from the Open Quantum Materials Database"}, "values": {"filled_shells": {"Cr 3d": {"electrons_per_atom": 5.0, "centre_eV": -2.57, "lower_mark_eV": -6.4, "upper_mark_eV": -0.5}, "Ga 4s": {"electrons_per_atom": 1.2, "centre_eV": -6.28, "lower_mark_eV": -9.0, "upper_mark_eV": -2.9}, "Ga 4p": {"electrons_per_atom": 2.1, "centre_eV": -3.16, "lower_mark_eV": null, "upper_mark_eV": -0.9}, "C 2p": {"electrons_per_atom": 3.3, "centre_eV": -4.39, "lower_mark_eV": -6.1, "upper_mark_eV": -2.0}, "As 4s": {"electrons_per_atom": 1.6, "centre_eV": -11.7, "lower_mark_eV": -13.9, "upper_mark_eV": -7.2}, "As 4p": {"electrons_per_atom": 3.6, "centre_eV": -4.05, "lower_mark_eV": -7.4, "upper_mark_eV": -0.9}}, "states_at_the_fermi_level_per_eV_per_atom": 0.39, "mean_states_per_eV_per_atom_in_ranges_from_the_fermi_level": {"−1.5 to 0 eV": 0.68, "−0.3 to 0 eV": 0.51, "0 to 0.3 eV": 0.44, "0 to 1.5 eV": 0.46}, "shares_at_the_fermi_level_percent": {"Cr 3d": 75, "As 4p": 10, "C 2p": 6, "Ga 4p": 5, "As 4s": 1, "the rest": 3}, "states_at_the_fermi_level_per_eV_per_atom_of_its_element": {"Cr 3d": 0.58, "Ga 4s": 0.01, "Ga 4p": 0.14, "C 2p": 0.096, "As 4s": 0.033, "As 4p": 0.31}}, "ground_state": {"method": "r²SCAN", "program": "our DFT code", "energy_above_hull_meV_per_atom": 54, "magnetic_order": "ferrimagnetic"}, "notes_on_the_results": {"notes": ["Part of Ga 4p lies far down, among the s bands, which pull its lower mark down to −7.8 eV, so that isn't given as a value.", "Within 1.5 eV of the Fermi level the density of states, per eV and atom and averaged over about 0.1 eV, is highest (0.95) at −0.65 eV. It stays above half of that from −2.58 to −0.08 eV, which reaches beyond those 1.5 eV. Within 1.5 eV of the Fermi level it is lowest (0.27) at +0.95 eV."]}, "run_times": {"this_property": ["Our DFT code, r²SCAN single point with density of states (8 atoms, 507 k-points, 3,750-point k-mesh for the density of states, spin-polarised): 38 s on 16 vCPUs (AMD EPYC)."]}}